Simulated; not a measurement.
{"series": "ZrO2 with 4 Sc on cation sites and 2 anion vacancies, in a cell of 32 formula units, as a (001) film", "what_changes": "the strain", "about": "These values are gathered from the members' own records, and the series may have further members that aren't given here. A pair of members is compared in the methods that have both. The methods disagree on it if two put it in opposite orders, each by more than any stated margin, and it's otherwise too close to tell if one is within that margin. Signs are counted likewise. A percentage is null where the mean size is within the margin. Agreement between methods doesn't show that they're right.", "quantities": [{"quantity": "the monoclinic (P2₁/c) phase's energy over that of the polar phase in the film's named orientation, in meV per formula unit", "methods_and_checks": ["DFT, from structures that the learned potential PET-MAD proposed. Each semilocal functional has its own relaxations, and any other method is a single point on those of r²SCAN+rVV10. A film is a bulk cell, strained from its own composition's stress-free polar phase. This phase takes its lowest orientation on that plane in r²SCAN+rVV10, while the polar one that it's set against isn't turned. The other methods mostly keep that orientation, which needn't be their lowest. The nearest checks against measurements follow, for r²SCAN+rVV10. The tetragonal phase's energy over the monoclinic's at 0 K, against the heats of that change in hot HfO2 and ZrO2: 28% too high on 2 values (mark 30%); the change is 98% off. This missed our marks. Whether the dopants with which one lab found a high remanent polarisation (Y, La, Sr, Ba, Nd, Sm and Er) favour polar over monoclinic HfO2, at 6.25%, more than those with a low one (Al, Ga, In, Mg, Co and Ni): 42 of 42 pairs go the right way. This met our marks. The order within either group wasn't tested. Which way HfO2's phases move with more Y, Sr, Ba, Mg or Ce, against experiment: 5 of 6 go the right way. This met our marks. The wrong one is Mg's."], "members": [{"member": "-2%", "note": "The polar phase isn't kept in LDA. Its own record lists a doubt. The cell that is listed as the polar phase is strongly distorted, and lies 31% of the way to the tetragonal phase.", "r²SCAN": -24.4, "PBEsol": -21.9, "HSE06": -32.4}, {"member": "0%", "r²SCAN": -35.6, "PBEsol": -37.0, "LDA": -21.1, "HSE06": -46.5}, {"member": "2%", "note": "Its own record lists a doubt. The cell that is listed as the polar phase is strongly distorted, and lies 25% of the way to the tetragonal phase.", "r²SCAN": -75.8, "PBEsol": -75.2, "LDA": -60.1, "HSE06": -91.2}]}, {"quantity": "the tetragonal (P4₂/nmc) phase's energy over that of the polar phase in the film's named orientation, in meV per formula unit", "methods_and_checks": ["DFT, from structures that the learned potential PET-MAD proposed. Each semilocal functional has its own relaxations, and any other method is a single point on those of r²SCAN+rVV10. A film is a bulk cell, strained from its own composition's stress-free polar phase. This phase takes its lowest orientation on that plane in r²SCAN+rVV10, while the polar one that it's set against isn't turned. The other methods mostly keep that orientation, which needn't be their lowest. The nearest checks against measurements follow, for r²SCAN+rVV10. The tetragonal phase's energy over the monoclinic's at 0 K, against the heats of that change in hot HfO2 and ZrO2: 28% too high on 2 values (mark 30%); the change is 98% off. This missed our marks. Whether the dopants with which one lab found a high remanent polarisation (Y, La, Sr, Ba, Nd, Sm and Er) favour polar over monoclinic HfO2, at 6.25%, more than those with a low one (Al, Ga, In, Mg, Co and Ni): 42 of 42 pairs go the right way. This met our marks. The order within either group wasn't tested. Which way HfO2's phases move with more Y, Sr, Ba, Mg or Ce, against experiment: 5 of 6 go the right way. This met our marks. The wrong one is Mg's."], "members": [{"member": "-2%", "note": "The polar phase isn't kept in LDA. Its own record lists a doubt. The cell that is listed as the polar phase is strongly distorted, and lies 31% of the way to the tetragonal phase.", "r²SCAN": -20.0, "HSE06": -19.6}, {"member": "0%", "r²SCAN": -2.0, "PBEsol": -5.4, "LDA": -21.5, "HSE06": -0.3}, {"member": "2%", "note": "Its own record lists a doubt. The cell that is listed as the polar phase is strongly distorted, and lies 25% of the way to the tetragonal phase. The cell that is listed as tetragonal is so only on average. It has distorted with the cell's own period, and only 0% of the Hf and Zr that could have eight bonds keep them. An undistorted tetragonal phase would lie higher. In PBEsol, the tetragonal phase distorted past our own limits for counting it as that phase.", "r²SCAN": -37.9, "HSE06": -48.8}]}, {"quantity": "the best-oriented polar phase's energy over that of the polar phase in the film's named orientation, in meV per formula unit", "methods_and_checks": ["DFT, from structures that the learned potential PET-MAD proposed. Each semilocal functional has its own relaxations, and any other method is a single point on those of r²SCAN+rVV10. A film is a bulk cell, strained from its own composition's stress-free polar phase. This phase takes its lowest orientation on that plane in r²SCAN+rVV10, while the polar one that it's set against isn't turned. The other methods mostly keep that orientation, which needn't be their lowest. The nearest checks against measurements follow, for r²SCAN+rVV10. The tetragonal phase's energy over the monoclinic's at 0 K, against the heats of that change in hot HfO2 and ZrO2: 28% too high on 2 values (mark 30%); the change is 98% off. This missed our marks. Whether the dopants with which one lab found a high remanent polarisation (Y, La, Sr, Ba, Nd, Sm and Er) favour polar over monoclinic HfO2, at 6.25%, more than those with a low one (Al, Ga, In, Mg, Co and Ni): 42 of 42 pairs go the right way. This met our marks. The order within either group wasn't tested. Which way HfO2's phases move with more Y, Sr, Ba, Mg or Ce, against experiment: 5 of 6 go the right way. This met our marks. The wrong one is Mg's."], "members": [{"member": "-2%", "note": "The polar phase isn't kept in LDA. Its own record lists a doubt. The cell that is listed as the polar phase is strongly distorted, and lies 31% of the way to the tetragonal phase.", "r²SCAN+rVV10": -24.3, "r²SCAN": -23.5, "PBEsol": -22.7, "HSE06": -23.0}, {"member": "0%", "r²SCAN+rVV10": 0.0, "r²SCAN": 0.0, "PBEsol": 0.0, "LDA": 0.0, "HSE06": 0.0}, {"member": "2%", "note": "Its own record lists a doubt. The cell that is listed as the polar phase is strongly distorted, and lies 25% of the way to the tetragonal phase.", "r²SCAN+rVV10": -14.1, "r²SCAN": -13.6, "PBEsol": -12.9, "LDA": -12.9, "HSE06": -14.0}], "agreement": {"margin": 2.0, "all methods": {"on_each_member's_sign": {"agree": 2, "disagree": 0, "too_close_to_tell": 1}, "on_each_pair's_order": {"agree": 3, "disagree": 0}}, "r²SCAN against r²SCAN+rVV10": {"on_each_member's_sign": {"agree": 2, "disagree": 0, "too_close_to_tell": 1}, "on_each_pair's_order": {"agree": 3, "disagree": 0}, "mean_difference": 0.433, "mean_absolute_difference_as_percent_of_the_mean_size": 3.4, "mean_absolute_difference_in_changes_between_members_as_percent_of_their_mean_size": 3.3}, "PBEsol against r²SCAN+rVV10": {"on_each_member's_sign": {"agree": 2, "disagree": 0, "too_close_to_tell": 1}, "on_each_pair's_order": {"agree": 3, "disagree": 0}, "mean_difference": 0.933, "mean_absolute_difference_as_percent_of_the_mean_size": 7.3, "mean_absolute_difference_in_changes_between_members_as_percent_of_their_mean_size": 6.6}, "HSE06 against r²SCAN+rVV10": {"on_each_member's_sign": {"agree": 2, "disagree": 0, "too_close_to_tell": 1}, "on_each_pair's_order": {"agree": 3, "disagree": 0}, "mean_difference": 0.467, "mean_absolute_difference_as_percent_of_the_mean_size": 3.6, "mean_absolute_difference_in_changes_between_members_as_percent_of_their_mean_size": 5.3}, "LDA against r²SCAN+rVV10": {"on_each_member's_sign": {"agree": 1, "disagree": 0, "too_close_to_tell": 1}, "on_each_pair's_order": {"agree": 1, "disagree": 0}, "mean_difference": 0.6, "mean_absolute_difference_as_percent_of_the_mean_size": 8.5, "mean_absolute_difference_in_changes_between_members_as_percent_of_their_mean_size": 8.5}}}, {"quantity": "the polar phase's gap, in eV", "methods_and_checks": ["DFT, from structures that the learned potential PET-MAD proposed. Each semilocal functional has its own relaxations, and any other method is a single point on those of r²SCAN+rVV10. A film is a bulk cell, strained from its own composition's stress-free polar phase. The gap counts a defect's level. The nearest checks against measurements follow. The HSE06 gap, against a film of Hf0.5Zr0.5O2: 6% too high on 1 value (mark 10%). This met our marks."], "members": [{"member": "-2%", "note": "The polar phase isn't kept in LDA. Its own record lists a doubt. The cell that is listed as the polar phase is strongly distorted, and lies 31% of the way to the tetragonal phase.", "r²SCAN+rVV10": 4.13, "r²SCAN": 4.13, "PBEsol": 3.64, "HSE06": 5.27}, {"member": "0%", "r²SCAN+rVV10": 4.05, "r²SCAN": 4.08, "PBEsol": 3.6, "LDA": 3.67, "HSE06": 5.18}, {"member": "2%", "note": "Its own record lists a doubt. The cell that is listed as the polar phase is strongly distorted, and lies 25% of the way to the tetragonal phase.", "r²SCAN+rVV10": 4.01, "r²SCAN": 4.06, "PBEsol": 3.57, "LDA": 3.54, "HSE06": 5.14}], "agreement": {"margin": 0.03, "all methods": {"on_each_member's_sign": {"agree": 3, "disagree": 0}, "on_each_pair's_order": {"agree": 2, "disagree": 0, "too_close_to_tell": 1}}, "r²SCAN against r²SCAN+rVV10": {"on_each_member's_sign": {"agree": 3, "disagree": 0}, "on_each_pair's_order": {"agree": 2, "disagree": 0, "too_close_to_tell": 1}, "mean_difference": 0.0267, "mean_absolute_difference_as_percent_of_the_mean_size": 0.7, "mean_absolute_difference_in_changes_between_members_as_percent_of_their_mean_size": 41.7}, "PBEsol against r²SCAN+rVV10": {"on_each_member's_sign": {"agree": 3, "disagree": 0}, "on_each_pair's_order": {"agree": 2, "disagree": 0, "too_close_to_tell": 1}, "mean_difference": -0.46, "mean_absolute_difference_as_percent_of_the_mean_size": 11.3, "mean_absolute_difference_in_changes_between_members_as_percent_of_their_mean_size": 41.7}, "HSE06 against r²SCAN+rVV10": {"on_each_member's_sign": {"agree": 3, "disagree": 0}, "on_each_pair's_order": {"agree": 3, "disagree": 0}, "mean_difference": 1.13, "mean_absolute_difference_as_percent_of_the_mean_size": 27.9, "mean_absolute_difference_in_changes_between_members_as_percent_of_their_mean_size": 8.3}, "LDA against r²SCAN+rVV10": {"on_each_member's_sign": {"agree": 2, "disagree": 0}, "on_each_pair's_order": {"agree": 1, "disagree": 0}, "mean_difference": -0.425, "mean_absolute_difference_as_percent_of_the_mean_size": 10.5, "mean_absolute_difference_in_changes_between_members_as_percent_of_their_mean_size": 225.0}}}, {"quantity": "the barrier to uniform reversal by the tetragonal structure, in meV per formula unit", "methods_and_checks": ["DFT, from structures that the learned potential PET-MAD proposed. Each semilocal functional has its own relaxations, and any other method is a single point on those of r²SCAN+rVV10. A film is a bulk cell, strained from its own composition's stress-free polar phase. A barrier is its top over the starting state, so it leaves out the larger climb from any lower structure on the way. Barriers have no measured values. The nearest checks against measurements follow, for r²SCAN+rVV10. The steepest slope of a uniform reversal's energy against its polarisation, on the route where it's least, against the coercive fields along c of (111) HfO2 films with Ce, Y or Zr: 7.7 times as large on 5 values (mark 50%). This missed our marks. Films switch by nuclei and moving walls."], "members": [{"member": "-2%", "note": "The polar phase isn't kept in LDA. Its own record lists a doubt. The cell that is listed as the polar phase is strongly distorted, and lies 31% of the way to the tetragonal phase. In r²SCAN+rVV10 the band by the tetragonal structure passes through a structure 24 meV per formula unit below both polar states. The barrier that is given counts from the start, and the climb out of that structure is larger.", "r²SCAN+rVV10": 8.2, "r²SCAN": 10.2, "PBEsol": 7.2, "HSE06": 8.7}, {"member": "0%", "note": "Its own record lists a doubt. In LDA, the reversed state of the route by the tetragonal structure relaxed to a structure nearer to the tetragonal phase.", "r²SCAN+rVV10": 12.0, "r²SCAN": 14.5, "PBEsol": 12.3, "HSE06": 13.7}, {"member": "2%", "note": "Its own record lists a doubt. The cell that is listed as the polar phase is strongly distorted, and lies 25% of the way to the tetragonal phase. The free path reaches the same state as the route by the tetragonal structure over a lower top whose rows are also in step, so that band's barrier may be only an upper bound. The rest of the free path needn't be uniform, though. In r²SCAN the band by the tetragonal structure settled on another way than in r²SCAN+rVV10, so its top (18.1 meV per formula unit) isn't counted as this route's barrier. In PBEsol the band by the tetragonal structure settled on another way than in r²SCAN+rVV10, so its top (19.7 meV per formula unit) isn't counted as this route's barrier.", "LDA": 13.0, "HSE06": 17.1}]}, {"quantity": "the barrier to uniform reversal across the cation planes, in meV per formula unit", "methods_and_checks": ["DFT, from structures that the learned potential PET-MAD proposed. Each semilocal functional has its own relaxations, and any other method is a single point on those of r²SCAN+rVV10. A film is a bulk cell, strained from its own composition's stress-free polar phase. A barrier is its top over the starting state, so it leaves out the larger climb from any lower structure on the way. Barriers have no measured values. The nearest checks against measurements follow, for r²SCAN+rVV10. The steepest slope of a uniform reversal's energy against its polarisation, on the route where it's least, against the coercive fields along c of (111) HfO2 films with Ce, Y or Zr: 7.7 times as large on 5 values (mark 50%). This missed our marks. Films switch by nuclei and moving walls."], "members": [{"member": "-2%", "note": "No value, as the reversed state relaxed to a structure nearer to the tetragonal phase."}, {"member": "0%", "note": "Its own record lists a doubt. In LDA, the reversed state of the route across the cation planes relaxed to a structure nearer to the tetragonal phase.", "r²SCAN+rVV10": 169.0, "r²SCAN": 174.8, "PBEsol": 167.0, "HSE06": 192.5}, {"member": "2%", "note": "Its own record lists a doubt. The cell that is listed as the polar phase is strongly distorted, and lies 25% of the way to the tetragonal phase.", "r²SCAN+rVV10": 167.9, "r²SCAN": 181.8, "PBEsol": 167.2, "LDA": 161.9, "HSE06": 198.4}], "agreement": {"margin": 2.0, "all methods": {"on_each_member's_sign": {"agree": 2, "disagree": 0}, "on_each_pair's_order": {"agree": 0, "disagree": 0, "too_close_to_tell": 1}}, "r²SCAN against r²SCAN+rVV10": {"on_each_member's_sign": {"agree": 2, "disagree": 0}, "on_each_pair's_order": {"agree": 0, "disagree": 0, "too_close_to_tell": 1}, "mean_difference": 9.85, "mean_absolute_difference_as_percent_of_the_mean_size": 5.8, "mean_absolute_difference_in_changes_between_members_as_percent_of_their_mean_size": null}, "PBEsol against r²SCAN+rVV10": {"on_each_member's_sign": {"agree": 2, "disagree": 0}, "on_each_pair's_order": {"agree": 0, "disagree": 0, "too_close_to_tell": 1}, "mean_difference": -1.35, "mean_absolute_difference_as_percent_of_the_mean_size": 0.8, "mean_absolute_difference_in_changes_between_members_as_percent_of_their_mean_size": null}, "HSE06 against r²SCAN+rVV10": {"on_each_member's_sign": {"agree": 2, "disagree": 0}, "on_each_pair's_order": {"agree": 0, "disagree": 0, "too_close_to_tell": 1}, "mean_difference": 27.0, "mean_absolute_difference_in_changes_between_members_as_percent_of_their_mean_size": null}}}, {"quantity": "the barrier on the lowest free path found, in meV per formula unit", "methods_and_checks": ["DFT, from structures that the learned potential PET-MAD proposed. Each semilocal functional has its own relaxations, and any other method is a single point on those of r²SCAN+rVV10. A film is a bulk cell, strained from its own composition's stress-free polar phase. A barrier is its top over the starting state, so it leaves out the larger climb from any lower structure on the way. On a free path the rows of atoms needn't reverse in step, so its barrier depends on the cell's size. The main method is r²SCAN+rVV10. The other methods have only the saddle that is highest in the main one. Barriers have no measured values. The nearest checks against measurements follow, for r²SCAN+rVV10. The steepest slope of a uniform reversal's energy against its polarisation, on the route where it's least, against the coercive fields along c of (111) HfO2 films with Ce, Y or Zr: 7.7 times as large on 5 values (mark 50%). This missed our marks. Films switch by nuclei and moving walls."], "members": [{"member": "-2%", "note": "The polar phase isn't kept in LDA. Its rows are in step at its top. Not every route had a reversed state to search towards. Its own record lists a doubt. The cell that is listed as the polar phase is strongly distorted, and lies 31% of the way to the tetragonal phase. In PET-MAD the free path passes through a structure 13 meV per formula unit below both polar states. The barrier that is given counts from the start, and the climb out of that structure is larger.", "r²SCAN+rVV10": 7.6, "r²SCAN": 8.7}, {"member": "0%", "note": "Not every route had a reversed state to search towards.", "r²SCAN+rVV10": 10.3, "r²SCAN": 12.5, "PBEsol": 10.4, "LDA": 5.5, "HSE06": 12.6}, {"member": "2%", "note": "Its rows are in step at its top. Its own record lists a doubt. The cell that is listed as the polar phase is strongly distorted, and lies 25% of the way to the tetragonal phase. In r²SCAN no saddle was found near the free path's top, so it has no value there.", "r²SCAN+rVV10": 13.5, "PBEsol": 13.3, "LDA": 10.1, "HSE06": 14.0}]}, {"quantity": "the polarisation that reverses by the tetragonal structure, in μC/cm²", "methods_and_checks": ["DFT, from structures that the learned potential PET-MAD proposed. Each semilocal functional has its own relaxations, and any other method is a single point on those of r²SCAN+rVV10. A film is a bulk cell, strained from its own composition's stress-free polar phase. The nearest checks against measurements follow, for r²SCAN+rVV10. The polarisation by the tetragonal route, against spontaneous ones inferred from Y-doped HfO2 films: 12% off on 3 values (mark 20%). This met our marks. That polarisation, against √3 times the remanent one of (111) HfO2 films with Ce, Y or Zr: 2.1 times as large on 5 values (mark 20%); the changes are 46% off; 2 of 2 go the right way. This missed our marks. A remanent value counts only the part of a film that is polar and switches."], "members": [{"member": "-2%", "note": "The polar phase isn't kept in LDA. Its own record lists a doubt. The cell that is listed as the polar phase is strongly distorted, and lies 31% of the way to the tetragonal phase.", "r²SCAN+rVV10": 38.2, "r²SCAN": 40.0, "PBEsol": 37.9}, {"member": "0%", "note": "Its own record lists a doubt. In LDA, the reversed state of the route by the tetragonal structure relaxed to a structure nearer to the tetragonal phase.", "r²SCAN+rVV10": 40.1, "r²SCAN": 39.4, "PBEsol": 41.2}, {"member": "2%", "note": "Its own record lists a doubt. The cell that is listed as the polar phase is strongly distorted, and lies 25% of the way to the tetragonal phase.", "r²SCAN+rVV10": 34.9, "r²SCAN": 32.0, "PBEsol": 35.9, "LDA": 38.6}], "agreement": {"margin": 0.3, "all methods": {"on_each_member's_sign": {"agree": 3, "disagree": 0}, "on_each_pair's_order": {"agree": 2, "disagree": 1}}, "r²SCAN against r²SCAN+rVV10": {"on_each_member's_sign": {"agree": 3, "disagree": 0}, "on_each_pair's_order": {"agree": 2, "disagree": 1}, "mean_difference": -0.6, "mean_absolute_difference_as_percent_of_the_mean_size": 4.8, "mean_absolute_difference_in_changes_between_members_as_percent_of_their_mean_size": 90.4}, "PBEsol against r²SCAN+rVV10": {"on_each_member's_sign": {"agree": 3, "disagree": 0}, "on_each_pair's_order": {"agree": 3, "disagree": 0}, "mean_difference": 0.6, "mean_absolute_difference_as_percent_of_the_mean_size": 2.1, "mean_absolute_difference_in_changes_between_members_as_percent_of_their_mean_size": 26.9}}}, {"quantity": "the polarisation that reverses across the cation planes, in μC/cm²", "methods_and_checks": ["DFT, from structures that the learned potential PET-MAD proposed. Each semilocal functional has its own relaxations, and any other method is a single point on those of r²SCAN+rVV10. A film is a bulk cell, strained from its own composition's stress-free polar phase. The nearest checks against measurements follow, for r²SCAN+rVV10. The polarisation by the tetragonal route, against spontaneous ones inferred from Y-doped HfO2 films: 12% off on 3 values (mark 20%). This met our marks. That polarisation, against √3 times the remanent one of (111) HfO2 films with Ce, Y or Zr: 2.1 times as large on 5 values (mark 20%); the changes are 46% off; 2 of 2 go the right way. This missed our marks. A remanent value counts only the part of a film that is polar and switches."], "members": [{"member": "-2%", "note": "No value, as the reversed state relaxed to a structure nearer to the tetragonal phase."}, {"member": "0%", "note": "Its own record lists a doubt. In LDA, the reversed state of the route across the cation planes relaxed to a structure nearer to the tetragonal phase.", "r²SCAN+rVV10": 74.4, "r²SCAN": 74.5, "PBEsol": 73.8}, {"member": "2%", "note": "Its own record lists a doubt. The cell that is listed as the polar phase is strongly distorted, and lies 25% of the way to the tetragonal phase.", "r²SCAN+rVV10": 75.2, "r²SCAN": 80.3, "PBEsol": 79.1, "LDA": 73.7}], "agreement": {"margin": 0.3, "all methods": {"on_each_member's_sign": {"agree": 2, "disagree": 0}, "on_each_pair's_order": {"agree": 1, "disagree": 0}}, "r²SCAN against r²SCAN+rVV10": {"on_each_member's_sign": {"agree": 2, "disagree": 0}, "on_each_pair's_order": {"agree": 1, "disagree": 0}, "mean_difference": 2.6, "mean_absolute_difference_as_percent_of_the_mean_size": 3.5, "mean_absolute_difference_in_changes_between_members_as_percent_of_their_mean_size": 625.0}, "PBEsol against r²SCAN+rVV10": {"on_each_member's_sign": {"agree": 2, "disagree": 0}, "on_each_pair's_order": {"agree": 1, "disagree": 0}, "mean_difference": 1.65, "mean_absolute_difference_as_percent_of_the_mean_size": 3.0, "mean_absolute_difference_in_changes_between_members_as_percent_of_their_mean_size": 562.5}}}]}